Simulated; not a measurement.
{"formula": "TlSn2(PO4)3", "space_group": "R-3c", "property": "effective masses", "method": {"name": "r²SCAN without spin–orbit coupling or phonons, as the bare bands' conductivity masses, averaged over each edge's carriers at 300 K", "program": "The DFT code and BoltzTraP2 26.3.1", "known_error": "We have no test on bands as narrow as its holes', whose masses depend strongly on the functional, and whose real carriers often hop as small polarons, while in our tests the electrons' masses of 12 semiconductors were 8% off HSE06's."}, "notes": ["A carrier's mass is the harmonic mean over directions.", "The distance to the next band is the least at one k-point, among the states within 0.1 eV of the edge.", "A density-of-states mass gives the effective density of states at 300 K, and can lie under the conductivity mass where a band isn't parabolic.", "The remaining notes are on the crystal's structure and ground state.", "The gap in r²SCAN is typically 20 to 30% too narrow, by our tests."], "caution": "The crystal's structure or ground state is in some doubt; see the notes after the results.", "values": {"electron_mass_mₑ": 0.56, "electron_masses_by_direction_mₑ": {"in the ab plane": 0.57, "along c": 0.54}, "electron_density_of_states_mass_mₑ": 0.55, "effective_density_of_conduction_states_at_300_K_per_cm3": 1e+19, "conduction_bottom_at": "Γ", "distance_to_the_next_conduction_band_eV": 0.74, "hole_mass_mₑ": 5.4, "hole_masses_by_direction_mₑ": {"in the ab plane": 4.3, "along c": 10}, "hole_density_of_states_mass_mₑ": 3.9, "effective_density_of_valence_states_at_300_K_per_cm3": 2e+20, "valence_top_at": "Γ", "distance_to_the_next_valence_band_eV": 0.0}, "structure": {"cell": {"a": 8.493, "c": 24.133}, "sites": [["Tl", "6b", 0, 0, 0], ["Sn", "12c", 0, 0, 0.1532], ["P", "18e", 0.2863, 0, 0.25], ["O", "36f", 0.0257, 0.1972, 0.8999], ["O", "36f", 0.0664, 0.2215, 0.2005]], "relaxed_in": "r²SCAN", "starting_structure": "a calculated one from the Materials Cloud three-dimensional crystals database, as copied in the data set Massive Atomic Diversity"}, "ground_state": {"method": "r²SCAN", "program": "dft", "energy_above_hull_meV_per_atom": 6, "magnetic_order": "none"}, "notes_on_the_results": {"notes": ["The remaining notes are on the crystal's structure and ground state.", "The crystal lies 6 meV per atom above another structure of this formula, one built by analogy with a form of RbSn₂P₃O₁₂, in space group R-3."]}, "run_times": {"this_property": ["r²SCAN single point with band energies, 5 runs (36 atoms, 25 k-points): from 12 s (bands at 17 k-points) to 83 s (bands at 320 k-points) on 16 vCPUs (AMD EPYC), summing to 3.2 min.", "BoltzTraP2, band interpolation and Boltzmann transport (36 atoms, 7 bands, 174 irreducible k-points): 3 s on 4 vCPUs (Intel Xeon).", "Together these used 51 vCPU-minutes."]}}